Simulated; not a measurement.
{"formula": "C3H6O2", "space_group": "Pnma", "property": "electric field gradients and quadrupole couplings", "method": {"name": "r²SCAN+rVV10", "program": "dft", "known_error": "In our tests on 74 crystals, 83 quadrupole couplings of various elements lay typically 10% from the measured ones, and within 25% four times in five, though small ones can be far off."}, "notes": ["The gradients are for atoms at rest. Vzz is the tensor's principal value of largest size. A coupling is the size of eQVzz/h, for the isotope's tabulated quadrupole moment Q (Stone, IAEA, INDC(NDS)-0833, 2021). A site's number counts its element's sites in the structure's order.", "Our tests had no ²H. Where water or a CH₃, NH₃ or NH₄ group turns, a measured coupling is an average, and can be far smaller.", "The remaining notes are on the crystal's structure and ground state.", "In a crystal of molecules, the gap in r²SCAN+rVV10 was typically 35 to 45% narrower than by G₀W₀ in our tests."], "caution": "Some of these results are doubtful; see the notes after them.", "structure": {"cell": {"a": 5.396, "b": 6.184, "c": 10.686}, "sites": [["C", "4c", 0.0681, 0.25, 0.502], ["C", "4c", 0.1646, 0.25, 0.6333], ["C", "4c", 0.2599, 0.25, 0.4009], ["H", "4c", 0.277, 0.25, 0.2196], ["H", "4c", 0.3665, 0.25, 0.6355], ["H", "8d", 0.0947, 0.107, 0.6818], ["H", "8d", 0.1206, 0.6081, 0.9159], ["O", "4c", 0.1468, 0.25, 0.283], ["O", "4c", 0.3469, 0.25, 0.0224]], "relaxed_in": "r²SCAN+rVV10", "starting_structure": "a measured one from the Crystallography Open Database"}, "values": {"sites": {"C1": {"Vzz_1e21_V_per_m2": 5.73, "asymmetry": 0.21}, "C2": {"Vzz_1e21_V_per_m2": 0.66, "asymmetry": 0.12}, "C3": {"Vzz_1e21_V_per_m2": 3.24, "asymmetry": 0.04}, "H1": {"Vzz_1e21_V_per_m2": 3.66, "asymmetry": 0.11, "isotope": "2H", "quadrupole_coupling_size_MHz": 0.253, "highest_NQR_line_MHz": 0.196}, "H2": {"Vzz_1e21_V_per_m2": 2.8, "asymmetry": 0.04, "isotope": "2H", "quadrupole_coupling_size_MHz": 0.193, "highest_NQR_line_MHz": 0.147}, "H3": {"Vzz_1e21_V_per_m2": 2.74, "asymmetry": 0.03, "isotope": "2H", "quadrupole_coupling_size_MHz": 0.19, "highest_NQR_line_MHz": 0.144}, "H4": {"Vzz_1e21_V_per_m2": 2.61, "asymmetry": 0.1, "isotope": "2H", "quadrupole_coupling_size_MHz": 0.18, "highest_NQR_line_MHz": 0.14}, "O1": {"Vzz_1e21_V_per_m2": -16.5, "asymmetry": 0.95, "Vzz_axis": "along b", "isotope": "17O", "quadrupole_coupling_size_MHz": 10.2, "highest_NQR_line_MHz": 2.72}, "O2": {"Vzz_1e21_V_per_m2": -17.2, "asymmetry": 0.24, "Vzz_axis": "at 90° to its shortest bond (to C)", "isotope": "17O", "quadrupole_coupling_size_MHz": 10.6, "highest_NQR_line_MHz": 3.15}}}, "ground_state": {"method": "r²SCAN+rVV10", "program": "dft", "energy_above_hull_meV_per_atom": 177, "magnetic_order": "none"}, "notes_on_the_results": {"notes": ["By Löwdin's projections, O1's p orbital along the axis of Vzz holds 1.92 electrons, and the two across it 1.50 each on average; O2's p orbital along the axis of Vzz holds 1.85 electrons, and the two across it 1.45 each on average. These counts move charge from anions to cations, so they compare only between sites with like neighbours, and to about 0.03 electron. In our tests such counts followed large changes of a gradient, but not always those of about 10%.", "Where the asymmetry is near 1, Vzz's sign and axis say little.", "The remaining notes are on the crystal's structure and ground state.", "Its volume ends 7% smaller than in the measured structure from which it began. The calculation leaves out thermal and zero-point expansion.", "Another structure of this formula, a measured one (COD 5000204) in space group P2_1/c, made of separate C₃H₆O₂ molecules whose atoms are bonded differently, lies 87 meV per atom below the crystal."]}, "run_times": {"this_property": ["r²SCAN+rVV10 single point with electric field gradients (44 atoms, 108 k-points): 12 s on 16 vCPUs (Intel Xeon).", "r²SCAN+rVV10 single point (44 atoms, 108 k-points): 28 s on 16 vCPUs (Intel Xeon).", "Together these used 11 vCPU-minutes."]}}